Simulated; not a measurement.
{"formula": "SrCu4Ga2", "space_group": "I4/mcm", "property": "electric field gradients and quadrupole couplings", "method": {"name": "r²SCAN", "program": "dft", "known_error": "In our tests on 74 crystals, 83 quadrupole couplings of various elements lay typically 10% from the measured ones, and within 25% four times in five, though small ones can be far off."}, "notes": ["The gradients are for atoms at rest. Vzz is the tensor's principal value of largest size. A coupling is the size of eQVzz/h, for the isotope's tabulated quadrupole moment Q (Stone, IAEA, INDC(NDS)-0833, 2021)."], "caution": "Some of these results are doubtful; see the notes after them.", "structure": {"cell": {"a": 7.789, "c": 7.464}, "sites": [["Sr", "4a", 0, 0, 0.25], ["Cu", "16l", 0.1383, 0.6383, 0.1624], ["Ga", "8h", 0.3415, 0.8415, 0]], "relaxed_in": "r²SCAN", "starting_structure": "a calculated one from the Alexandria database"}, "values": {"sites": {"Sr": {"Vzz_1e21_V_per_m2": 11.4, "asymmetry": 0.0, "isotope": "87Sr", "quadrupole_coupling_size_MHz": 83.8, "highest_NQR_line_MHz": 14.0}, "Cu": {"Vzz_1e21_V_per_m2": -2.59, "asymmetry": 0.26, "Vzz_axis": "towards a neighbouring Cu", "isotope": "63Cu", "quadrupole_coupling_size_MHz": 13.8, "highest_NQR_line_MHz": 6.96}, "Ga": {"Vzz_1e21_V_per_m2": -5.53, "asymmetry": 0.51, "isotope": "69Ga", "quadrupole_coupling_size_MHz": 22.9, "highest_NQR_line_MHz": 11.9}}}, "ground_state": {"method": "r²SCAN", "program": "dft", "energy_above_hull_meV_per_atom": 30, "magnetic_order": "none"}, "notes_on_the_results": {"notes": ["By Löwdin's projections, Cu's d orbitals hold 9.73 electrons, and dxy + dx²−y² − (dxz + dyz)/2 − dz² is +0.03, with z along the axis of Vzz. These counts move charge from anions to cations, so they compare only between sites with like neighbours, and to about 0.03 electron. A positive imbalance makes Vzz more positive, but uneven p orbitals, which aren't counted, often outweigh it.", "At Sr and Ga, a coarser mesh of k-points may change the gradient by up to a quarter, or by 0.04 × 10²¹ V/m² where it is small."]}, "run_times": {"this_property": ["r²SCAN single point with electric field gradients (14 atoms, 768 k-points): 14 s on 16 vCPUs (AMD EPYC).", "r²SCAN single point with electric field gradients (14 atoms, 8×8×8 k-mesh): 38 s on 4 vCPUs (AMD EPYC).", "r²SCAN single point (14 atoms, 8×8×8 k-mesh): 47 s on 4 vCPUs (AMD EPYC).", "Together these used 9.4 vCPU-minutes."]}}